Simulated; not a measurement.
{"formula": "V3Mo4", "space_group": "R-3", "property": "plasma frequency and Fermi velocity", "method": {"name": "r²SCAN", "program": "The DFT code and BoltzTraP2 26.3.1", "known_error": "In our tests on 28 metals, its plasma frequencies missed the measured ones by 13% in the median and were mostly too high, most of all in the magnets Fe and FeSn, at 1.7 and 2.6 times the measured."}, "notes": ["BoltzTraP2 interpolated the bands from 4123 irreducible k-points. The sums over the Fermi surface are at 300 K, without spin–orbit coupling. The plasma frequency is Drude's, unscreened. All electrons are taken to have one mean free path λ, which isn't calculated. Correlations that make electrons heavier are left out."], "values": {"plasma_frequency_eV": 7.0, "rms_fermi_velocity_1e5_m_per_s": 7.01, "resistivity_times_mean_free_path_1e-16_ohm_m2": 7.34, "lowest_plasma_frequency_eV": 6.84, "highest_plasma_frequency_eV": 7.32, "resistivity_times_mean_free_path_along_best_axis_1e-16_ohm_m2": 6.75, "resistivity_times_mean_free_path_along_worst_axis_1e-16_ohm_m2": 7.68}, "structure": {"cell": {"a": 11.494, "c": 5.32}, "sites": [["V", "18f", 0.0481, 0.2392, 0.1653], ["Mo", "3a", 0, 0, 0], ["Mo", "3b", 0, 0, 0.5], ["Mo", "18f", 0.0478, 0.2393, 0.6677]], "relaxed_in": "r²SCAN", "starting_structure": "a calculated one from the Alexandria database"}, "ground_state": {"method": "r²SCAN", "program": "dft", "energy_above_hull_meV_per_atom": 6, "magnetic_order": "none"}, "notes_on_the_results": {"notes": ["The plasma frequency is 6.84 eV in the ab plane and 7.32 along c, with a root mean square of 7.00. On their own k-mesh, these sums have 0.55 states per eV and atom at the Fermi level.", "The resistivity times λ is 7.68 × 10⁻¹⁶ Ω m² in the ab plane and 6.75 along c, with a harmonic mean of 7.34."]}, "run_times": {"this_property": ["r²SCAN single point with band energies, 14 runs (14 atoms, 256 k-points): from 12 s (bands at 78 k-points) to 40 s (bands at 825 k-points) on 16 vCPUs (AMD EPYC), summing to 7.1 min.", "BoltzTraP2, band interpolation and Boltzmann transport, 4 runs (14 atoms): from 8 s (10 bands, 78 irreducible k-points) to 18 s (12 bands, 1,462 irreducible k-points) on 4 vCPUs (AMD EPYC), summing to 51 s.", "BoltzTraP2, band interpolation and Boltzmann transport (14 atoms, 12 bands, 4,123 irreducible k-points): 72 s on 32 vCPUs (AMD EPYC).", "Together these used 2.6 vCPU-hours."]}}